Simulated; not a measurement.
{"formula": "InCl3", "space_group": "C2/m", "property": "relaxed structure and ground state", "method": {"name": "optB86b-vdW", "program": "VASP 6.6.1", "in_general": "The crystal is relaxed with density functional theory in VASP, a plane-wave PAW code, using optB86b-vdW, a nonlocal van der Waals functional, with spin. DFT starts from a learned potential's guess (PET-MAD or PET-OMat) where that lies near the starting structure, and from the starting structure too where the guess goes far. A few collinear magnetic orders are tried wherever a moment survives, and the relaxation keeps the starting symmetry unless such an order lowers it. All this is at 0 K, for perfectly ordered crystals, without zero-point energy, spin–orbit coupling or a Hubbard U. VASP gives the energies, forces and stresses, and our own optimiser moves the atoms and the cell, with the stress corrected for the finite cutoff."}, "structure": {"cell": {"a": 6.434, "b": 11.132, "c": 6.295, "beta": 109.54}, "sites": [["In", "4g", 0, 0.1664, 0], ["Cl", "4i", 0.229, 0, 0.247], ["Cl", "8j", 0.2463, 0.1743, 0.7569]], "relaxed_in": "optB86b-vdW", "starting_structure": "a calculated one from the Materials Cloud three-dimensional crystals database, as copied in the data set Massive Atomic Diversity", "before_relaxation": {"space_group": "C2/m", "cell": {"a": 6.454, "b": 11.174, "c": 6.597, "beta": 108.52}, "sites": [["In", "4g", 0, 0.1666, 0], ["Cl", "4i", 0.2167, 0, 0.2319], ["Cl", "8j", 0.2466, 0.1786, 0.7694]]}}, "values": {"volume_Å3_per_atom": 26.56, "density_g_per_cm3": 3.46, "formation_energy_eV_per_atom": -1.304, "band_gap_eV": 3.3, "least_direct_gap_eV": 3.38, "magnetic_order": "none"}, "notes_on_the_results": {"notes": ["Relaxed InCl₃: space group C2/m, 8 atoms in the primitive cell, 26.56 Å³ per atom, 3.46 g/cm³", "Neighbours: In has 6 Cl at 2.55 Å [InCl₆ octahedron, angles 86 to 92°]. Cl1 has 2 In at 2.55 Å (93° apart). Cl2 has 2 In at 2.55 Å (94° apart). The shortest In–In distance is 3.71 Å.", "The strongest bonds, judged by their lengths, form layers, and the shortest contact between those is Cl–Cl at 3.66 Å.", "Formation energy: −1.304 eV per atom, from tetragonal In (space group I4/mmm) and Cl₂ molecules.", "Magnetism: no moments survive from a start with parallel spins.", "Band gap (optB86b-vdW): 3.30 eV, indirect, from the zone-boundary point k = (0, 1, 0) to Γ. The least direct gap is 3.38 eV, at Γ. Here k is in the reciprocal axes of the conventional cell."]}, "run_times": {"this_calculation": ["VASP, optB86b-vdW single point (8 atoms, 3×3×3 k-mesh, spin-polarised, light settings): 75 s on 16 vCPUs (AMD EPYC).", "The learned potential PET-OMat, finite-difference Hessian to precondition DFT's relaxation, 2 runs (8 atoms): 11 to 14 s each on 4 vCPUs (Intel Xeon).", "VASP, optB86b-vdW relaxation, 2 runs (8 atoms): 3.8 min (3×3×3 k-mesh, 5 steps) and 4.5 min (96 k-points, 3 steps) on 16 vCPUs (AMD EPYC).", "VASP, optB86b-vdW single point with band energies (8 atoms, 48 k-points, bands at 155 k-points): 3.6 min on 16 vCPUs (AMD EPYC).", "Together these used 3.5 vCPU-hours."]}}